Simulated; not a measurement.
{"formula": "Mg2Ni3Ga", "space_group": "R-3m", "property": "optical response and colour of a metal", "method": {"name": "r²SCAN", "program": "dft", "known_error": "In our tests on 21 metals, its reflectance near 633 nm missed the measured one by 4 percentage points in the median, but by 19 to 28 in copper, TiN and AuAl₂, and in an earlier test by 38 in VN."}, "notes": ["The spectrum is that of independent particles, without local fields or spin–orbit coupling. The free electrons' damping isn't calculated, but taken as 0.1 eV. The transitions between bands are smeared by 0.1 eV, and their lifetimes, which would smooth peaks and dips, are left out.", "A reflectance is a flat surface's at normal incidence, and the colour is that of its mirror reflection in daylight. They and ε are means over polarisations. The film is free-standing and has that mean ε, and the sunlight is AM1.5G. The sphere is far smaller than the wavelength, and a value for a range is a mean over photon energy.", "The lowest plasmon is taken as the first energy at which ε₁ rises through zero with an ε₂ under 2, or under 5 if that zero is sharp. The strongest peak of energy loss can lie far higher. Over 8 eV ε₁ often grazes zero, so the plasmon can be many eV wide, and another zero could have counted. Its energy hasn't been tested against measurement."], "values": {"unscreened_plasma_energy_of_free_electrons_eV": 3.84, "least_unscreened_plasma_energy_over_polarisations_eV": 3.19, "polarisation_of_plasmon_and_onset": "along c", "lowest_plasmon_eV": 14.11, "interband_onset_eV": null, "reflectance_percent": {"450 nm": 50, "550 nm": 56, "633 nm": 64, "650 nm": 66}, "permittivity_at_633_nm": {"ε1": -10, "ε2": 14}, "interband_ε2": {"0.5 eV": 89, "0.75 eV": 83, "1 eV": 60, "1.25 eV": 37, "1.5 eV": 28, "2 eV": 13, "3 eV": 8.8, "5 eV": 6.0}, "plasmonic_quality_−ε1/ε2_at_633_nm": 0.73, "colour_CIELAB": {"L*": 80, "a*": 3, "b*": 7, "C*": 8}, "sunlight_absorbed_by_an_opaque_piece_percent": 35, "daylight_through_a_10_nm_film_percent": 32, "width_of_hyperbolic_range_eV": 0.0, "absorption_of_a_small_sphere_in_water_um2_per_um3": {"400 to 700 nm": 22, "700 to 1350 nm": 3.8}, "mean_interband_ε2_from_800_to_2500_nm": 58}, "structure": {"cell": {"a": 4.971, "c": 11.385}, "sites": [["Mg", "6c", 0, 0, 0.3766], ["Ni", "9d", 0.5, 0, 0.5], ["Ga", "3a", 0, 0, 0]], "relaxed_in": "r²SCAN", "starting_structure": "a calculated one from the Open Quantum Materials Database"}, "ground_state": {"method": "r²SCAN", "program": "dft", "energy_above_hull_meV_per_atom": 0, "magnetic_order": "none"}, "notes_on_the_results": {"notes": ["The free electrons' plasma energy is 3.84 eV (3.2 across c and 4.9 along c). The plasmon is given for light polarised along c, where the crystal conducts best. With the transitions between bands, the lowest plasmon lies at 14.11 eV, where that polarisation's ε₁ rises through zero and ε₂, with the free electrons' part, is 1.0.", "Up to 8 eV, the mean ε₂ of the transitions between bands has local peaks of 87 at 0.6 eV and 12 at 3.8 eV. For light polarised along c, the ε₂ of the transitions between bands is already over 1 at 0.3 eV, the lowest energy that is looked at, so no onset is given. A clear window, in which it stays under 1 just above the plasmon, is looked for only where the plasmon lies under 5 eV.", "At 633 nm, by axis, ε is −7.1 + 12i across c and −16 + 17i along c. Depending on the polarisation, it reflects 60% across c and 72% along c, a contrast of 12 points.", "Between 0.5 and 5 eV, a small sphere of it in water absorbs with its most prominent peak at 3.20 eV, where its cross-section for each volume is 34 μm² per μm³ and ε is −4.8 + 8.5i for the polarisation that absorbs most. By 5 eV that cross-section has risen further, to 93. The sphere's plasmon needs ε₁ near −3.5 and a small ε₂.", "From 3.02 eV to 3.87 eV, ε₁ is negative for one polarisation and positive for another, and that is the widest of several such stretches. But to count as hyperbolic it has to be larger in size than ε₂ in both, and no such range is 0.05 eV wide. Within that stretch it comes nearest at 3.52 eV, where ε is 3.4 + 9.3i across c and −4.0 + 10i along c."]}, "run_times": {"this_property": ["r²SCAN single point with independent-particle optics (6 atoms, 9×9×9 k-mesh, 85 bands, k·p interpolation between the k-points): 77 s on 4 vCPUs (AMD EPYC)."]}}